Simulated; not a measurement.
{"film": "amorphous In₂O₃", "defect": "one N in place of an O", "series": "N atoms in place of O in amorphous In₂O₃, from site to site", "method": "Plane-wave PAW DFT in our DFT code, at the one k-point (¼, ¼, ¼) and at the film's own fixed lattice. r²SCAN found the structures, with the middle of a smooth cutoff at 330 eV in the searches and then at 540 eV. HSE06, DD-PBE0 and HISS are single points at those structures, at 510 eV. DD-PBE0 has 1/ε∞ = 0.243 of exact exchange, by the film's calculated ε∞, and HISS is a double range-separated hybrid. An even number of electrons was relaxed without spin, and then tested for a lower magnetic state in r²SCAN, but not in the hybrids. \"HSE06, relaxed\" is no single point, but has each structure converged again in HSE06. At each charge DFT relaxed starting structures about the site. Where a first round of those gave a form of the wanted sort, with an even number of electrons, a learned potential proposed more. The lowest form of that sort was taken, which needn't be the lowest in the cell. Where hops were searched, it then settled, step by step, into any lower minimum that it reaches with its charge kept, either over less than 0.2 eV or, if that minimum is no hop away, by a way no higher than its lowest hop. The film wasn't annealed about it. At −1 it's the ion N³⁻ at the chosen O's site, or within 2.5 Å of it. At 0 that N has one hole, and at +1 it's bonded to a neighbouring O, wherever the two then lie. A lone N with two holes, or one that is bonded to several O, wasn't searched. A single hole counts as trapped if two atoms have at least 0.45 of its spin in r²SCAN, by Hirshfeld's moments. r²SCAN tends to spread a hole, and to distort the film too little about it. It may find none where a hybrid would, and the hybrids' single points may bind one too weakly. That, or a missed form, would make the correlation energy U too low. A formation energy has the Fermi level at the same method's conduction edge, counts N from ½N₂ and O from ½O₂ at rest, and has Kumagai and Oba's correction for a charge's images. A level (q/q′) is the Fermi level at which those charges' lowest forms tie. Unless they say otherwise, levels are counted from the same method's conduction edge in the perfect cell, with its atoms at rest, so a positive one is in the band. The valence edge is that cell's highest filled level, and a level under it means that the holes would rather be in the band. Two charges' forms may lie at different places, and what is calculated from both then includes the energy of that move. The edges are from a 2×2×2 mesh through Γ. Electrons that spread over more than a quarter of the atoms are the band's, and give no value. Atoms' charges and spins, lengths and harmonic wavenumbers are r²SCAN's, the last with all but the defect's own atoms held. A free energy adds the ideal gases, those atoms' modes and an O₂'s spin states, less the chosen O's three modes for each O of the film that those atoms include or replace, and no other change in the film's vibrations or edges. To see whether the glass itself had relaxed, each of r²SCAN's forms was undone and relaxed, which can miss a gain. A form one hop away wasn't, and may include one. It's the end of a hop that was recorded, and others may end lower. In, Ga and Zn count as bonded to O, F or N within 2.65, 2.35 and 2.5 Å, and to Cl within 0.35 more. Two anions are bonded within 2.1 Å, or 2.3 with Cl. A metal's count of O leaves out an added O₂. Its bond to O is broken or made if it passes that length by 0.15 Å on both sides. Coordinates are in Å from the middle of the defect's anions, or from the O that has most of a lone hole, as are a form's distances to the chosen site and to other forms. The film's change leaves out any atom that is added or taken out, with its bonds.", "film's_making": "The film is modelled by 7 cubic, periodic and stoichiometric cells of 180 atoms, with no surface and no hydrogen of their own. A learned potential cooled each from a melt, at 30 K/ps from 1,900 to 700 K, at no pressure. Most compositions were cooled more slowly, but those like this one then tend to crystallise. 5 more of this film's cells were dropped for beginning to crystallise. r²SCAN relaxed the cells to zero pressure, though a cube keeps a shear stress of about 1 GPa, and aged them: it put a vacancy (neutral, and +2) or a proton at each O, or a hydride beside each metal atom, relaxed, undid that and relaxed again, and kept any form that was over 0.04 eV lower with no O–O or metal–metal bond. A wider search can still find lower ones. A sputtered or ALD film isn't made so, and its structure may differ.", "known_errors": "At 30 sites of ten such defects in three compositions, r²SCAN's search was repeated with up to twice the starts and other random shakes. Of their 55 forms, 51 kept their energy within 0.05 eV. The other four differed by 0.3 to 0.5 eV (20 to 35% of r²SCAN's mean gap), two each way, so a search can miss a lower form. In cells four times as large, relaxed again in r²SCAN at the lower cutoff and with no new search, 55 formation energies moved by 0.13 eV, and 39 levels by 0.12 (root mean squares; both about 9% of that gap). Those of charged added O, of two holes and of two trapped electrons moved by up to 0.5. At the same structures, 16 r²SCAN levels differed in VASP by 0.04 eV, and 47 formation energies by 0.08 (root mean squares; 3 and 6% of that gap). From each method's conduction edge, 27 two-electron levels of added O, and of N, F or Cl in an O's place, lay on average 0.60 eV higher in r²SCAN than in the RPA with G₀W₀'s edge, and 0.42 higher in HSE06 (20 and 14% of G₀W₀'s gap). DD-PBE0's and HISS's differed from the RPA's by 2 and 4% of it (root mean squares).", "lab_check": "No energy or level of this defect in an amorphous film was compared with a measurement, so those and their trends with composition are unchecked. In crystals, the enthalpies of making Zn₃N₂, GaN and InN from their metals' oxides and N₂, with O₂ given off, were compared with measured ones, at 298 K and with r²SCAN's harmonic modes. HSE06's were 8% too low (0.39 eV for each N; a root mean square), which misses our bar of 0.2 eV, DD-PBE0's 8%, r²SCAN's 6% and HISS's 3%. HSE06's changes between metals were off by 22% of the measured changes, within our bar of 50%. In crystalline ZnO, the (0/−1) level's depth under the conduction edge was compared with a measured optical threshold. HSE06's was 45% too shallow (0.95 eV), which misses our bar of 0.3 eV, r²SCAN's 72%, DD-PBE0's 30% and HISS's 27%, though a threshold can overstate a level's depth. There HSE06 puts most of the neutral form's hole on N, as is observed. The level's change between oxides is unchecked. HSE06's gap of amorphous InGaZnO₄ is 21% under measured ones, and DD-PBE0's and HISS's are 8 to 9% over.", "cell": {"atoms": "In72 O108", "side_Å": 13.55, "film's_density_g/cm³": 6.77}, "site": "cell 2, site 152 (In4), an O that was chosen at random, apart from its cell's others", "that_O_in_the_perfect_film": {"its_metals_(and_how_many_O_each_has)": "In at 2.12 Å (6 O), In at 2.15 Å (5 O), In at 2.17 Å (5 O), In at 2.47 Å (5 O)", "Bader_charge_e": -1.29, "electron's_potential_energy_over_the_mean_at_O_eV": -0.19, "atoms_within_3.5_Å_of_it_xyz": "O 0.00 0.00 0.00; In 0.69 -1.95 0.46; In 1.27 1.74 0.08; In -1.09 -0.58 -1.78; In -1.23 0.87 1.96; O -2.53 -0.29 0.95; O 0.62 1.70 2.16; O 2.20 -1.61 -1.12; O -0.72 -2.67 -1.49; O -0.79 -2.51 1.81; O -2.15 1.17 -2.09; O -0.27 3.21 -0.09; O 0.40 -0.39 -3.20; O 1.96 1.84 -1.87; O 3.21 1.11 0.62; O 2.49 -1.79 1.68"}, "cell's_gap_eV": {"r²SCAN": 1.09, "HSE06": 2.04, "DD-PBE0": 2.66, "HISS": 2.96, "HSE06, relaxed": 2.1}, "calculated_static_permittivity_in_the_correction": 15.9, "charges": [{"charge": "+1", "starting_structures": "33", "it_is": "N bonded to an O", "bonds": ["O–N at 1.516 Å"], "its_anions": [{"atom": "O", "its_metals_(and_how_many_O_each_has)": "In at 2.19 Å (5 O), In at 2.26 Å (6 O), In at 2.47 Å (5 O)", "Bader_charge_e": -0.89}, {"atom": "N", "its_metals_(and_how_many_O_each_has)": "In at 2.15 Å (4 O), In at 2.17 Å (4 O), In at 2.24 Å (4 O)", "Bader_charge_e": -0.88}], "from_the_chosen_site_Å": 1.77, "film's_change": {"furthest_move": "In by 1.54 Å", "move_over_0.5_Å": "3 In and 9 O", "bonds_broken": "6 In–O", "bonds_made": "5 In–O"}, "atoms_within_3.5_Å_xyz": "O 0.57 -0.36 -0.34; N -0.57 0.36 0.34; In -2.19 0.19 -1.07; In 2.29 0.20 0.89; In -0.73 -0.32 2.40; In 1.09 0.95 -2.11; In -0.12 2.53 0.70; O -0.87 0.50 -2.67; O 1.30 -0.87 2.43; In 0.77 -2.78 -0.79; O 1.82 2.18 1.37; O 0.58 2.90 -1.24; O -2.44 -1.86 -1.16; O 3.11 0.63 -1.15", "its_own_atoms'_wavenumbers_cm⁻¹": [775, 626, 506, 433, 374, 275], "highest_filled_Kohn–Sham_level,_where_it's_over_the_valence_edge_and_lies_at_the_defect,_from_the_conduction_edge_eV": {"HISS": -2.79, "HSE06, relaxed": -1.83}, "formation_energy_eV": {"r²SCAN": 4.43, "HSE06": 4.44, "DD-PBE0": 4.72, "HISS": 5.1, "HSE06, relaxed": 4.43}, "of_which_the_images'_correction_in_r²SCAN_eV": 0.05, "to_add_for_a_free_energy_eV": {"against": "1 bar of N₂ and 0.2 bar of O₂"}}, {"charge": "0", "starting_structures": "7, of which 1 shared their charge with a band, or had no bond to hold it", "its_anions": [{"atom": "N", "its_metals_(and_how_many_O_each_has)": "In at 2.10 Å (4 O), In at 2.16 Å (4 O), In at 2.17 Å (4 O)", "Bader_charge_e": -1.14, "spin": 0.76}], "atoms_with_at_least_0.1_of_the_hole's_spin": [{"atom": "N", "its_metals_(and_how_many_O_each_has)": "In at 2.10 Å (4 O), In at 2.16 Å (4 O), In at 2.17 Å (4 O)", "Bader_charge_e": -1.14, "spin": 0.76, "is_the_defect's_own_atom": true}], "from_the_chosen_site_Å": 0.2, "film's_change": {"furthest_move": "O by 0.21 Å"}, "atoms_within_3.5_Å_xyz": "N 0.00 0.00 0.00; In 0.64 -1.88 0.70; In -1.18 -0.56 -1.72; In 1.18 1.80 0.26; O -2.38 -0.19 1.06; O 2.17 -1.51 -0.96; In -1.37 1.05 2.28; O 0.53 1.76 2.35; O 0.36 -0.29 -3.08; O -0.84 -2.66 -1.43; O -2.22 1.24 -1.96; O 1.92 1.95 -1.69; O -0.86 -2.52 1.99; O -0.32 3.32 0.11; O 3.13 1.20 0.80; In 2.39 -0.01 -2.55", "formation_energy_eV": {"r²SCAN": 4.6, "HSE06": 4.6, "DD-PBE0": 4.61, "HISS": 4.66, "HSE06, relaxed": 4.59}}, {"charge": "−1", "starting_structures": "25", "it_is": "a nitride ion", "its_anions": [{"atom": "N", "its_metals_(and_how_many_O_each_has)": "In at 2.10 Å (4 O), In at 2.12 Å (3 O), In at 2.15 Å (4 O), In at 2.22 Å (4 O)", "Bader_charge_e": -1.53}], "from_the_chosen_site_Å": 0.16, "film's_change": {"furthest_move": "O by 0.33 Å"}, "atoms_within_3.5_Å_xyz": "N 0.00 0.00 0.00; In 0.79 -1.90 0.44; In -0.86 -0.54 -1.86; In 1.33 1.68 -0.04; In -1.10 0.80 1.75; O 0.72 1.80 2.06; O -2.71 -0.24 1.00; O 2.27 -1.62 -1.25; O -0.73 -2.60 1.70; O -0.19 3.20 -0.25; O -2.11 1.09 -2.25; O -0.78 -2.66 -1.77; O 0.53 -0.33 -3.36; O 2.07 1.86 -1.99; O 3.29 1.06 0.48", "its_own_atoms'_wavenumbers_cm⁻¹": [630, 543, 477], "highest_filled_Kohn–Sham_level,_where_it's_over_the_valence_edge_and_lies_at_the_defect,_from_the_conduction_edge_eV": {"r²SCAN": -0.6, "HSE06": -1.43, "DD-PBE0": -2.05, "HISS": -2.23, "HSE06, relaxed": -1.5}, "formation_energy_eV": {"r²SCAN": 4.43, "HSE06": 4.17, "DD-PBE0": 3.91, "HISS": 3.92, "HSE06, relaxed": 4.13}, "of_which_the_images'_correction_in_r²SCAN_eV": 0.09, "to_add_for_a_free_energy_eV": {"against": "1 bar of N₂ and 0.2 bar of O₂"}}], "between_the_charges'_forms_in_r²SCAN_Å": {"+1 and 0": 1.7, "+1 and −1": 1.9, "0 and −1": 0.4}, "levels_from_the_conduction_edge_eV": {"(+1/−1)": {"r²SCAN": 0.0, "HSE06": -0.13, "DD-PBE0": -0.41, "HISS": -0.59, "HSE06, relaxed": -0.15}, "(+1/0)": {"r²SCAN": 0.18, "HSE06": 0.16, "DD-PBE0": -0.12, "HISS": -0.44, "HSE06, relaxed": 0.17}, "(0/−1)": {"r²SCAN": -0.17, "HSE06": -0.43, "DD-PBE0": -0.7, "HISS": -0.74, "HSE06, relaxed": -0.47}}, "those_levels_over_the_valence_edge_eV": {"(+1/−1)": {"r²SCAN": 1.09, "HSE06": 1.91, "DD-PBE0": 2.25, "HISS": 2.37, "HSE06, relaxed": 1.95}, "(+1/0)": {"r²SCAN": 1.27, "HSE06": 2.2, "DD-PBE0": 2.54, "HISS": 2.52, "HSE06, relaxed": 2.27}, "(0/−1)": {"r²SCAN": 0.92, "HSE06": 1.61, "DD-PBE0": 1.96, "HISS": 2.22, "HSE06, relaxed": 1.63}}, "correlation_energy_U,_the_second_electron's_level_less_the_first's_eV": {"r²SCAN": -0.35, "HSE06": -0.59, "DD-PBE0": -0.58, "HISS": -0.3, "HSE06, relaxed": -0.64}, "stablest_of_these_charges_at_the_conduction_edge,_before_any_hop": {"r²SCAN": "+1", "HSE06": "−1", "DD-PBE0": "−1", "HISS": "−1", "HSE06, relaxed": "−1"}, "those_methods_agree_on_it": false, "formation_energy_of_this_site's_bare_vacancy,_before_any_settling_elsewhere,_by_charge_eV": {"+2": {"r²SCAN": 2.24, "HSE06": 2.29, "DD-PBE0": 2.86, "HISS": 3.4, "HSE06, relaxed": 2.33}, "0": {"r²SCAN": 3.32, "HSE06": 3.08, "DD-PBE0": 3.09, "HISS": 3.58, "HSE06, relaxed": 3.06}}, "energy_of_filling_it_from_½N₂,_with_electrons_at_the_conduction_edge_eV": {"from charge 0 to −1": {"r²SCAN": 1.11, "HSE06": 1.09, "DD-PBE0": 0.81, "HISS": 0.34, "HSE06, relaxed": 1.07}, "from charge +2 to −1": {"r²SCAN": 2.2, "HSE06": 1.88, "DD-PBE0": 1.05, "HISS": 0.52, "HSE06, relaxed": 1.8}}, "notes": ["At charge +1, the film doesn't go back once the defect is undone, but in r²SCAN stays 0.63 eV over where it began."], "note_on_the_runs": "A run of rough relaxations has up to four, with the time of all and the steps of the longest.", "run_times": ["rough r²SCAN relaxations of a search, in our DFT code, 32 runs (180 atoms): 115 to 2,247 s each on 4 vCPUs (AMD EPYC, Intel Xeon).", "relaxations with a learned potential, and not DFT, 2 runs (180 atoms): 6 to 9 s each on one shared H100.", "r²SCAN relaxation and single point, in our DFT code, 5 runs (180 atoms): 180 to 603 s each on 8 vCPUs (AMD EPYC, Intel Xeon).", "single points in HSE06, DD-PBE0, HISS, with the search for lower states, in our DFT code, 3 runs (180 atoms): 43 to 151 s each on one H100.", "HSE06 relaxation and single point, in our DFT code, 3 runs (180 atoms): 29 to 51 s each on one H100.", "r²SCAN force constants by finite differences, in our DFT code, 3 runs (180 atoms): 327 to 712 s each on 8 vCPUs (AMD EPYC, Intel Xeon).", "the molecule N₂ in each method, with its modes, in our DFT code (2 atoms): 178 s on 8 vCPUs (Intel Xeon).", "the molecule O₂ in each method, in our DFT code (2 atoms): 53 s on one H200.", "rough r²SCAN relaxations of a search, in our DFT code (180 atoms): 54 s on 8 vCPUs (AMD EPYC).", "single points in HSE06, DD-PBE0, HISS, with the search for lower states, in our DFT code (180 atoms): 42 s on one H200.", "HSE06 relaxation and single point, in our DFT code (180 atoms): 24 s on one H200.", "single points in r²SCAN, HSE06, DD-PBE0, HISS, with the search for lower states, in our DFT code (180 atoms): 145 s on one H200.", "single points in HSE06, with the search for lower states, in our DFT code (180 atoms): 43 s on one H200."]}